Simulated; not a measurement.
{"formula": "Ca2CdSbP", "space_group": "Cmc2_1", "property": "Mössbauer parameters", "of": {"nucleus": "121Sb"}, "method": {"name": "r²SCAN+rVV10", "program": "dft", "known_error": "In our tests its isomer shifts missed 16 measured ones by 0.5 mm/s on average, and its quadrupole couplings missed 83 measured ones of various elements, three of them Sb's, by 10% in the median."}, "notes": ["The parameters are for atoms at rest. Velocities are for the γ ray of 37.13 keV. The coupling is eQVzz, for the ground level's tabulated quadrupole moment Q of −543 mb (Stone, IAEA, INDC(NDS)-0833, 2021).", "The isomer shift is against InSb, from the density at the nucleus by a straight line that is fitted to the measured shifts of 16 sites. In our tests that line put InSb itself at +0.47 mm/s, and not at zero. How well it ranks similar crystals hasn't been tested.", "Spin–orbit coupling is left out, which can move the gradients at and beside Sb. In our tests it moved some heavy elements' by next to nothing, and Bi's in Bi₂Se₃ by over half.", "The remaining notes are on the crystal's structure and ground state.", "Without spin–orbit coupling, a narrow gap in r²SCAN+rVV10 of a compound of Sb, Te, Hg or Tl can be too wide as well as too narrow."], "structure": {"cell": {"a": 4.376, "b": 17.193, "c": 6.897}, "sites": [["Ca", "4a", 0, 0.0216, 0], ["Ca", "4a", 0, 0.1859, 0.2925], ["Cd", "4a", 0, 0.403, 0.1575], ["Sb", "4a", 0, 0.1811, 0.7917], ["P", "4a", 0, 0.4416, 0.7837]], "relaxed_in": "r²SCAN+rVV10", "starting_structure": "a calculated one, made by putting other elements into a structure from the Materials Project or the Crystallography Open Database and relaxing it with the learned potential PET-OMat"}, "values": {"sites": {"Sb": {"isomer_shift_mm_per_s": 1.13, "quadrupole_coupling_mm_per_s": 6.83, "Vzz_1e21_V_per_m2": -15.6, "asymmetry": 0.47, "Vzz_axis": "at 83° to its shortest bond (to Cd)"}}}, "ground_state": {"method": "r²SCAN+rVV10", "program": "dft", "energy_above_hull_meV_per_atom": 16, "magnetic_order": "none"}, "notes_on_the_results": {"notes": ["By Löwdin's projections, Sb's valence shell holds 1.65 s and 4.36 p electrons, of which the p orbital along the axis of Vzz holds 1.52 electrons, and the two across it 1.42 each on average. These counts move charge from anions to cations, so they compare only between sites with like neighbours, and to about 0.03 electron. In our tests an imbalance of under 0.2 electron followed the gradient poorly. In a few test crystals an s electron was worth about −19 mm/s of shift, and a p electron +1."]}, "run_times": {"this_property": ["r²SCAN+rVV10 single point with electric field gradients (10 atoms, 162 k-points): 55 s on 4 vCPUs (Intel Xeon).", "r²SCAN+rVV10 single point (10 atoms, 162 k-points): 75 s on 4 vCPUs (Intel Xeon).", "Together these used 8.7 vCPU-minutes."]}}